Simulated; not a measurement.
{"material": "amorphous SiO₂/largely crystalline HfO₂ with an oxide layer of 50% Nd and 50% W", "family": "dipole layers between amorphous silica and largely crystalline hafnia", "design": {"dopant": "W", "codopant": "Nd", "share": 50}, "added_cations_1e14_per_cm2": {"Nd": 3.63, "W": 3.63}, "method": "Learned potentials made this structure. NEP89 quenched the two films, and PET-MAD relaxed them, and then, with every mass set to 25 u, melted the middle of the stack at 5000 K, held it at 3200 K for 4.5 ps, cooled it to 1400 K in 9 ps and then to 100 K, and relaxed it. r²SCAN in our DFT code at 500 eV (PAW, Γ point, dipole correction) then relaxed it for up to 12 steps, towards 0.12 eV/Å. Atoms tagged 0 stayed where the potentials put them, and those tagged 2 moved as one body. The undoped stacks' and crystalline oxides' values were calculated beforehand in our DFT code, with the same PAW files. A threshold shift is the vacuum step of a blank, which is the same stack with a layer of HfO₂, less this stack's. The learned potential is poor for open 4f shells, so it melted La in place of Nd, and only the DFT relaxation tells the two apart. There Nd is trivalent, with its 4f electrons held in the core, so their levels are left out of the gap.", "check_against_measurements": "This method missed its check: for six elements, differences between mean shifts were 0.32 V off, where 0.25 was allowed and predicting no change gives 0.44. That supports a large change's direction, and not its size. The other quantities are unchecked. No measured shift was compared for Nd. No measured shift was compared for W.", "limits": "There is no silicon channel, gate metal or fixed charge, and the layer was put at the interface by hand. The potentials have no explicit long-range electrostatics. PET-MAD's energies favour large dipoles more than r²SCAN's do, so it probably exaggerates differences between layers. The slab's free faces can set its gap. The melt's height is fixed by an assumed volume for each oxide, which the added thickness mostly repeats.", "note": "This is one small glass. Its step scatters from glass to glass by 0.6 to 1.2 V, depending on the layer, so only the mean of many is a prediction. A state's shares are as our DFT code divides it among the atoms, and another division would give other shares.", "caution": "Some of these results are doubtful; see the notes after them.", "zero_of_the_shifts": "The blank only adds HfO₂ to HfO₂, which should shift nothing, yet its vacuum step lies 0.26 ± 0.05 V from that of the stack with no layer, for an unknown cause. So the zero of these shifts is unsure by about that much, and those from the blank were mostly more negative than the measured ones.", "threshold_shift_of_all_cells_V": {"mean": -0.322, "standard_error": 0.081, "cells": 128, "mean_from_the_stack_with_no_layer": -0.058}, "r2SCAN": {"vacuum_step_hafnia_less_silica_eV": -1.151, "slab_gap_eV": 2.905, "highest_filled_state_shares": {"O": 0.95, "Si": 0.0, "Hf": 0.03, "Nd": 0.01, "W": 0.01}, "lowest_empty_state_shares": {"O": 0.4, "Si": 0.02, "Hf": 0.0, "Nd": 0.01, "W": 0.58}, "threshold_shift_V": -0.311, "largest_force_left_eV_per_angstrom": 0.07, "dopants": {"Nd": {"effective_coordination_number": 5.72, "oxygen_bond_angstrom": 2.393, "share_of_its_oxygens_on_Si": 0.21, "share_of_its_oxygens_on_Hf": 0.58}, "W": {"effective_coordination_number": 4.38, "oxygen_bond_angstrom": 1.824, "share_of_its_oxygens_on_Si": 0.22, "share_of_its_oxygens_on_Hf": 0.39}}, "Si_O_Si_bridges": 44, "oxygens_on_one_Si": 8, "O_O_bonds": 0}, "structure_from_the_learned_potentials": {"cell_angstrom": [10.5, 10.5, 30.0], "elements": "O Si O O O O O O O O O O O Si Si Si O O Si Si O O O O Si Si O Si Si O Si O Si O O O O Si O Si Si O O O Si O O O O O Si O O O O O O O Si O Si O Si O O Si Si Si Si O O O Hf O O Hf Hf O O O O O O O O O O O O Hf O O O Hf O Hf O O O O O O Hf O Hf O O Hf Hf Hf O O Hf O O O Hf Hf O O O O Hf O Hf Hf O Hf O Hf O Hf O O Hf Hf O O O Hf O O O Hf O O Nd O W O O O W O O O O O O O Nd W Nd O O O O Nd O W", "tags": "01100111000100001100110111110001100100111000001010010110000111100011001111121122222111212221111211212221112211212222112211212122112221122211121211111111111111111111111111", "positions_angstrom": [[9.02, 7.674, 6.024], [7.996, 7.931, 12.109], [3.136, 7.876, 11.019], [6.569, 7.898, 8.634], [5.704, 0.952, 7.676], [4.031, 8.032, 13.54], [7.099, 6.591, 12.324], [2.751, 1.698, 9.592], [7.184, 9.766, 6.086], [5.627, 4.313, 5.458], [6.888, 3.154, 7.343], [1.968, 4.125, 10.567], [9.786, 10.264, 5.984], [10.114, 6.482, 6.362], [3.222, 9.884, 6.304], [6.782, 3.162, 5.715], [9.21, 7.814, 13.18], [2.751, 5.875, 14.598], [4.653, 4.762, 6.724], [9.652, 3.538, 5.999], [5.597, 6.009, 10.29], [0.392, 4.957, 12.477], [3.261, 10.345, 7.856], [5.792, 2.619, 9.727], [5.944, 5.571, 11.809], [2.013, 7.779, 9.802], [1.73, 9.425, 9.671], [0.131, 4.004, 13.787], [9.175, 4.836, 8.621], [6.327, 1.685, 5.224], [5.993, 0.391, 6.152], [6.936, 10.125, 10.007], [3.561, 8.886, 12.232], [0.166, 2.249, 5.857], [3.303, 5.57, 6.299], [9.284, 3.158, 13.616], [5.41, 5.811, 7.69], [2.508, 6.942, 6.716], [4.771, 9.783, 11.597], [5.61, 2.681, 11.32], [7.704, 8.861, 9.307], [2.224, 7.022, 8.309], [3.272, 8.268, 6.224], [9.987, 6.098, 7.954], [8.67, 9.215, 6.515], [1.891, 0.118, 5.683], [8.436, 8.062, 10.543], [4.352, 3.371, 7.56], [6.332, 1.35, 11.976], [10.084, 5.055, 5.552], [0.534, 0.724, 6.386], [9.915, 4.557, 10.039], [1.067, 7.062, 6.005], [2.482, 10.001, 12.786], [6.381, 3.989, 11.875], [8.748, 9.251, 8.136], [8.274, 3.358, 5.143], [9.363, 3.619, 7.582], [5.638, 2.512, 8.149], [4.009, 2.726, 11.632], [6.294, 10.268, 11.496], [4.627, 5.65, 12.703], [0.686, 5.126, 10.897], [4.597, 10.316, 5.584], [0.81, 0.624, 8.016], [6.348, 6.304, 8.89], [2.556, 2.662, 10.884], [4.119, 6.432, 14.036], [2.168, 0.381, 8.906], [7.698, 5.417, 8.885], [7.204, 9.331, 12.464], [0.98, 6.685, 10.491], [7.361, 7.717, 19.343], [9.072, 9.07, 19.055], [7.28, 8.834, 21.209], [1.962, 0.795, 24.424], [1.91, 10.374, 20.627], [6.886, 6.014, 20.441], [3.712, 7.194, 24.856], [3.711, 10.001, 24.797], [7.21, 10.003, 24.805], [7.213, 1.944, 24.855], [3.712, 4.752, 24.802], [3.983, 0.835, 20.354], [5.205, 3.714, 18.998], [7.931, 3.678, 16.198], [8.952, 4.798, 22.848], [1.899, 9.002, 19.087], [8.961, 7.52, 23.041], [8.961, 0.798, 24.427], [5.46, 10.046, 22.843], [1.814, 1.331, 19.113], [7.226, 3.585, 21.243], [5.462, 10.024, 20.732], [0.21, 8.974, 21.115], [1.962, 6.046, 24.429], [6.702, 6.709, 17.759], [6.94, 9.488, 17.82], [8.951, 10.047, 22.843], [9.183, 1.255, 18.994], [7.21, 4.754, 24.81], [5.461, 4.798, 22.848], [5.463, 0.796, 24.428], [0.352, 3.243, 17.315], [5.482, 4.599, 20.732], [3.569, 8.934, 21.224], [3.712, 1.942, 24.855], [0.213, 3.382, 23.329], [0.228, 2.612, 19.235], [2.161, 4.87, 20.78], [1.96, 4.794, 22.846], [0.194, 1.042, 20.963], [3.714, 8.632, 23.326], [1.963, 2.267, 23.037], [5.462, 7.519, 23.043], [1.959, 10.042, 22.842], [3.411, 7.603, 19.534], [0.193, 7.731, 19.047], [0.21, 10.002, 24.794], [0.213, 7.194, 24.855], [2.153, 3.854, 19.08], [5.386, 0.069, 15.363], [0.212, 8.631, 23.325], [8.646, 0.654, 16.449], [7.212, 3.387, 23.332], [9.09, 10.319, 20.704], [7.213, 7.196, 24.857], [3.713, 3.383, 23.328], [0.205, 3.911, 21.015], [8.71, 4.911, 20.69], [0.214, 1.943, 24.854], [8.961, 6.048, 24.432], [5.464, 2.27, 23.043], [9.184, 6.728, 19.966], [9.504, 4.663, 16.939], [5.463, 6.047, 24.433], [8.962, 2.271, 23.041], [0.211, 4.752, 24.8], [10.182, 8.529, 16.0], [3.625, 2.336, 18.923], [3.693, 3.488, 21.217], [1.962, 7.516, 23.039], [7.072, 0.529, 19.995], [7.212, 8.636, 23.329], [9.035, 4.088, 18.928], [1.395, 2.908, 13.946], [5.331, 8.3, 16.553], [5.249, 6.345, 15.213], [1.634, 1.087, 13.495], [5.48, 2.701, 15.067], [1.518, 1.74, 11.737], [7.446, 8.72, 15.272], [4.404, 1.452, 15.914], [4.061, 0.742, 17.575], [3.737, 3.129, 16.899], [5.305, 8.474, 19.403], [8.537, 6.238, 15.771], [3.572, 6.9, 17.686], [0.106, 0.487, 13.918], [2.875, 1.08, 14.947], [2.179, 5.09, 16.636], [7.698, 0.624, 17.955], [5.941, 4.574, 16.828], [0.181, 4.829, 15.177], [1.562, 6.625, 20.074], [0.205, 6.266, 17.665], [3.949, 5.99, 20.621], [7.796, 1.924, 14.671], [6.46, 1.774, 17.464], [8.92, 7.811, 15.068]]}, "structure_after_r2SCAN": {"cell_angstrom": [10.5, 10.5, 30.0], "elements": "O Si O O O O O O O O O O O Si Si Si O O Si Si O O O O Si Si O Si Si O Si O Si O O O O Si O Si Si O O O Si O O O O O Si O O O O O O O Si O Si O Si O O Si Si Si Si O O O Hf O O Hf Hf O O O O O O O O O O O O Hf O O O Hf O Hf O O O O O O Hf O Hf O O Hf Hf Hf O O Hf O O O Hf Hf O O O O Hf O Hf Hf O Hf O Hf O Hf O O Hf Hf O O O Hf O O O Hf O O Nd O W O O O W O O O O O O O Nd W Nd O O O O Nd O W", "tags": "01100111000100001100110111110001100100111000001010010110000111100011001111121122222111212221111211212221112211212222112211212122112221122211121211111111111111111111111111", "positions_angstrom": [[9.02, 7.674, 6.024], [7.962, 7.989, 12.116], [3.12, 7.909, 10.989], [6.569, 7.898, 8.634], [5.704, 0.952, 7.676], [3.973, 8.144, 13.477], [7.105, 6.618, 12.34], [2.756, 1.7, 9.577], [7.184, 9.766, 6.086], [5.627, 4.313, 5.458], [6.888, 3.154, 7.343], [1.995, 4.17, 10.456], [9.786, 10.264, 5.984], [10.114, 6.482, 6.362], [3.222, 9.884, 6.304], [6.782, 3.162, 5.715], [9.176, 8.004, 13.206], [2.562, 5.987, 14.367], [4.653, 4.762, 6.724], [9.652, 3.538, 5.999], [5.61, 6.018, 10.284], [0.391, 4.964, 12.383], [3.261, 10.345, 7.856], [5.794, 2.654, 9.724], [5.933, 5.616, 11.811], [1.998, 7.795, 9.786], [1.708, 9.434, 9.651], [-0.033, 4.03, 13.65], [9.175, 4.836, 8.621], [6.327, 1.685, 5.224], [5.993, 0.391, 6.152], [6.925, 10.164, 9.971], [3.502, 8.988, 12.158], [0.166, 2.249, 5.857], [3.303, 5.57, 6.299], [9.119, 3.219, 13.397], [5.41, 5.811, 7.69], [2.508, 6.942, 6.716], [4.705, 9.873, 11.492], [5.57, 2.726, 11.313], [7.692, 8.879, 9.306], [2.224, 7.022, 8.309], [3.272, 8.268, 6.224], [9.987, 6.098, 7.954], [8.67, 9.215, 6.515], [1.891, 0.118, 5.683], [8.418, 8.098, 10.555], [4.352, 3.371, 7.56], [6.299, 1.39, 11.965], [10.084, 5.055, 5.552], [0.534, 0.724, 6.386], [9.922, 4.538, 10.012], [1.067, 7.062, 6.005], [2.404, 10.082, 12.672], [6.338, 4.021, 11.912], [8.748, 9.251, 8.136], [8.274, 3.358, 5.143], [9.363, 3.619, 7.582], [5.638, 2.512, 8.149], [3.974, 2.759, 11.605], [6.243, 10.313, 11.442], [4.554, 5.738, 12.594], [0.702, 5.139, 10.826], [4.597, 10.316, 5.584], [0.81, 0.624, 8.016], [6.348, 6.304, 8.89], [2.531, 2.7, 10.84], [3.96, 6.515, 13.887], [2.168, 0.381, 8.906], [7.698, 5.417, 8.885], [7.096, 9.349, 12.421], [0.954, 6.708, 10.45], [7.027, 8.003, 19.028], [8.705, 9.388, 18.731], [6.921, 9.146, 20.877], [1.606, 1.114, 24.092], [1.557, 10.647, 20.316], [6.574, 6.36, 20.197], [3.355, 7.513, 24.524], [3.355, 10.32, 24.465], [6.854, 10.322, 24.472], [6.857, 2.263, 24.523], [3.356, 5.07, 24.47], [3.623, 1.152, 20.164], [4.931, 4.009, 18.722], [7.661, 3.929, 15.88], [8.596, 5.117, 22.516], [1.518, 9.312, 18.737], [8.604, 7.838, 22.708], [8.605, 1.116, 24.095], [5.104, 10.365, 22.511], [1.514, 1.628, 18.858], [6.886, 3.922, 20.916], [5.088, 10.304, 20.387], [-0.154, 9.293, 20.807], [1.606, 6.365, 24.097], [6.398, 6.903, 17.492], [6.593, 9.706, 17.499], [8.594, 10.366, 22.51], [8.839, 1.507, 18.677], [6.853, 5.072, 24.478], [5.104, 5.116, 22.515], [5.107, 1.115, 24.096], [0.05, 3.367, 17.06], [5.148, 4.961, 20.423], [3.208, 9.218, 20.88], [3.355, 2.261, 24.522], [-0.144, 3.701, 22.996], [-0.11, 2.849, 19.0], [1.793, 5.23, 20.442], [1.603, 5.112, 22.514], [-0.164, 1.348, 20.655], [3.357, 8.95, 22.994], [1.606, 2.586, 22.705], [5.106, 7.838, 22.711], [1.603, 10.361, 22.509], [3.03, 7.911, 19.164], [-0.16, 8.019, 18.498], [-0.147, 10.32, 24.462], [-0.144, 7.513, 24.522], [1.816, 4.171, 18.778], [5.141, 0.184, 15.226], [-0.144, 8.95, 22.992], [8.353, 0.816, 16.128], [6.856, 3.706, 22.999], [8.75, 10.593, 20.394], [6.857, 7.514, 24.525], [3.356, 3.702, 22.996], [-0.139, 4.225, 20.721], [8.381, 5.235, 20.366], [-0.143, 2.261, 24.521], [8.604, 6.367, 24.1], [5.108, 2.588, 22.71], [8.854, 7.003, 19.483], [9.259, 4.807, 16.696], [5.107, 6.366, 24.1], [8.606, 2.59, 22.708], [-0.146, 5.071, 24.468], [9.904, 8.676, 16.341], [3.305, 2.665, 18.748], [3.35, 3.817, 20.87], [1.606, 7.835, 22.707], [6.683, 0.802, 19.612], [6.855, 8.955, 22.996], [8.702, 4.313, 18.652], [1.186, 2.923, 13.925], [5.052, 8.396, 16.287], [5.057, 6.402, 15.081], [1.505, 1.132, 13.436], [5.208, 2.862, 14.825], [1.441, 1.847, 11.686], [7.265, 8.856, 15.136], [4.246, 1.612, 15.807], [3.87, 1.022, 17.494], [3.476, 3.362, 16.668], [4.934, 8.758, 19.039], [8.364, 6.467, 15.57], [3.211, 7.176, 17.327], [0.002, 0.432, 13.805], [2.682, 1.125, 14.898], [1.907, 5.232, 16.395], [7.393, 0.814, 17.639], [5.668, 4.695, 16.592], [-0.038, 4.954, 14.973], [1.192, 6.952, 19.686], [0.009, 6.335, 17.372], [3.59, 6.314, 20.262], [7.5, 2.183, 14.467], [6.183, 2.002, 17.072], [8.804, 8.069, 15.078]]}, "notes_on_the_results": {"known_limit": "Where our DFT code holds a lanthanide's 4f shell in the core, it uses pslibrary's PAW files with an added f projector. That projector was set by agreement with VASP, so a repeat in VASP isn't wholly independent. "}, "run_times": ["melt and quench of 2 cells with the learned potential PET-MAD, 64 runs (170 atoms): 2,180 to 5,684 s each on 4 vCPUs (AMD EPYC, Intel Xeon).", "r²SCAN relaxation in our DFT code, 128 runs (170 atoms): 143 to 1,262 s each on 16 vCPUs (AMD EPYC, Intel Xeon).", "HSE06 single point in our DFT code, 4 runs (170 atoms): 430 to 771 s each on 16 vCPUs (AMD EPYC, Intel Xeon)."]}